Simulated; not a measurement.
{"formula": "Ca2In9Ga", "space_group": "P4/mmm", "property": "plasma frequency and Fermi velocity", "method": {"name": "r²SCAN", "program": "The DFT code and BoltzTraP2 26.3.1", "known_error": "In our tests on 28 metals, its plasma frequencies missed the measured ones by 13% in the median and were mostly too high, most of all in the magnets Fe and FeSn, at 1.7 and 2.6 times the measured."}, "notes": ["The sums over the Fermi surface are at 300 K, without spin–orbit coupling. The plasma frequency is Drude's, unscreened. All electrons are taken to have one mean free path λ, which isn't calculated. Correlations that make electrons heavier are left out."], "caution": "Some of these results are doubtful; see the notes after them.", "values": {"plasma_frequency_eV": 5.84, "rms_fermi_velocity_1e5_m_per_s": 8.26, "resistivity_times_mean_free_path_1e-16_ohm_m2": 12.8, "lowest_plasma_frequency_eV": 4.78, "highest_plasma_frequency_eV": 6.31, "resistivity_times_mean_free_path_along_best_axis_1e-16_ohm_m2": 11.3, "resistivity_times_mean_free_path_along_worst_axis_1e-16_ohm_m2": 17.3}, "structure": {"cell": {"a": 4.655, "c": 14.036}, "sites": [["Ca", "2g", 0, 0, 0.3294], ["In", "1c", 0.5, 0.5, 0], ["In", "2e", 0, 0.5, 0.5], ["In", "2h", 0.5, 0.5, 0.3379], ["In", "4i", 0, 0.5, 0.1579], ["Ga", "1a", 0, 0, 0]], "relaxed_in": "r²SCAN", "starting_structure": "a calculated one from the Alexandria database"}, "ground_state": {"method": "r²SCAN", "program": "dft", "energy_above_hull_meV_per_atom": 68, "magnetic_order": "none"}, "notes_on_the_results": {"notes": ["The plasma frequency is 6.31 eV in the ab plane and 4.78 along c, with a root mean square of 5.84. On their own k-mesh, these sums have 0.49 states per eV and atom at the Fermi level.", "The resistivity times λ is 11.3 × 10⁻¹⁶ Ω m² in the ab plane and 17.3 along c, with a harmonic mean of 12.8.", "A check of the slopes at some points suggests that the interpolation makes the plasma frequency about 3% too low."]}, "run_times": {"this_property": ["r²SCAN single point with band energies (12 atoms, 144 k-points, bands at 40 k-points): 39 s on 4 vCPUs (Intel Xeon).", "r²SCAN single point with band energies, 17 runs (12 atoms, 144 k-points): from 13 s (bands at 84 k-points) to 2.0 min (bands at 1,125 k-points) on 16 vCPUs, summing to 15 min.", "BoltzTraP2, band interpolation and Boltzmann transport, 6 runs (12 atoms, 9 bands): from 9 s (40 irreducible k-points) to 1.8 min (3,045 irreducible k-points) on 4 vCPUs (AMD EPYC), summing to 3.1 min.", "BoltzTraP2, band interpolation and Boltzmann transport (12 atoms, 9 bands, 8,410 irreducible k-points): 5.7 min on 32 vCPUs (AMD EPYC).", "Together these used 7.3 vCPU-hours."]}}